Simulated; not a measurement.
{"formula": "Ba3CdTa2O9", "space_group": "P-3m1", "property": "surface energy and band edges", "of": {"face": "(0 0 0 1)", "termination": "half a plane of Cd, with Ba at 1.19 Å beneath it as cut"}, "method": {"name": "r²SCAN on a slab, with HSE06 for the band edges that are marked so", "program": "dft", "known_error": "In our tests on ten faces, ionisation energies were on average 0.4 eV off in HSE06 and 0.8 in r²SCAN, and up to 1.1 and 1.7 too low (MgO), and seven faces' affinities 0.3 and 0.4 eV off on average, and up to 0.9 and 1.2; the surface energy is untested."}, "notes": ["The band edges are the crystal's own, and leave out the face's states in the gap.", "The cut leaves half of one plane on each side, and a face that ends in a whole plane can have very different values.", "The cut breaks 20.0 Ba–O (3.00 Å) and 10.0 Cd–O (2.25 Å) bonds per nm², for the two new faces together.", "The slab is bare and stoichiometric. A learned potential (PET-OMat) chose its cut and starting positions, from which r²SCAN relaxed it, with its middle held. A reconstruction may have been missed.", "The remaining notes are on the crystal's structure and ground state.", "In a wide-gap oxide of Ti, V, Nb, Ta, Mo or W, the gap in r²SCAN is typically 0 to 15% below the measured edge of absorption, by our tests.", "With spin–orbit coupling a gap in r²SCAN is usually too narrow, so it needn't be nearer the real one than the gap without."], "structure": {"cell": {"a": 5.885, "c": 7.273}, "sites": [["Ba", "1a", 0, 0, 0], ["Ba", "2d", "1/3", "2/3", 0.3369], ["Cd", "1b", 0, 0, 0.5], ["Ta", "2d", "1/3", "2/3", 0.832], ["O", "3e", 0.5, 0, 0], ["O", "6i", 0.1767, 0.8233, 0.6864]], "relaxed_in": "r²SCAN", "starting_structure": "a calculated one from the Materials Project", "slab": {"atoms": 90, "thickness_A": 21.8, "surface_cell": {"a": 5.89, "b": 10.19, "gamma": 90.0}}}, "values": {"surface_energy_J_per_m2": 1.17, "ionisation_energy_eV": 4.16, "electron_affinity_eV": 0.06, "ionisation_energy_hse06_eV": 4.74, "electron_affinity_hse06_eV": -0.38, "gap_at_face_eV": 1.73, "empty_surface_states_below_conduction_bottom_eV": 2.37, "tensile_surface_stress_averaged_over_directions_N_per_m": -0.2, "outer_atoms_move_out_from_slab_middle_A": {"Cd": -0.3}}, "ground_state": {"method": "r²SCAN", "program": "dft", "energy_above_hull_meV_per_atom": 0, "magnetic_order": "none"}, "notes_on_the_results": {"notes": ["The values leave out spin–orbit coupling, which takes the crystal's gap from 4.10 to 3.96 eV, and can move both band edges."]}, "run_times": {"this_property": ["The learned potential PET-OMat, first guess at the structure, which DFT may not use (15 atoms): 8 s on 4 vCPUs (AMD EPYC).", "The learned potential PET-OMat, screening and relaxations of candidate slabs, 3 runs (at most 128 atoms): from 1.8 min (1 face) to 9.2 min (12 faces) on 16 vCPUs (Intel Xeon), summing to 13 min.", "r²SCAN relaxation in a fixed cell, 6 runs (6 k-points, cell with vacuum): from 37 s (60 atoms, 10 steps) to 89 s (90 atoms, 7 steps) on 16 vCPUs (AMD EPYC), summing to 5.7 min.", "r²SCAN single point, 8 runs (cell with vacuum): from 19 s (60 atoms, 6 k-points) to 59 s (90 atoms, 8 k-points) on 16 vCPUs (AMD EPYC), summing to 5.0 min.", "r²SCAN single point (60 atoms, 3 k-points, cell with vacuum): 36 s on 4 vCPUs (AMD EPYC).", "r²SCAN single point, 3 runs: from 14 s (30 atoms, 30 k-points) to 27 s (15 atoms, 72 k-points) on 4 vCPUs (Intel Xeon), summing to 62 s.", "r²SCAN single point with band energies, 3 runs (90 atoms, cell with vacuum): from 93 s to 2.5 min (both of those: 8 k-points, bands at 18 k-points) on 16 vCPUs (AMD EPYC), summing to 6.3 min.", "r²SCAN single point with band energies (15 atoms, 36 k-points, bands at 1 k-point): 7 s on 4 vCPUs (AMD EPYC).", "HSE06 single point with band energies (15 atoms, 36 k-points, bands at 3 k-points): 18 s on 16 vCPUs (AMD EPYC).", "HSE06 single point, 3 runs (60 atoms, cell with vacuum): from 84 s (4 k-points) to 98 s (3 k-points) on 16 vCPUs, summing to 4.7 min.", "Together these used 9.4 vCPU-hours.", "These runs were for 3 cuts of its faces together."]}}